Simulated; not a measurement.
{"material": "amorphous SiO₂/largely crystalline HfO₂ with an oxide layer of Mo, at 3.6×10¹⁴ cations/cm²", "family": "thinner and thicker dipole layers between amorphous silica and largely crystalline hafnia", "design": {"dopant": "Mo", "codopant": null, "share": 50, "cations": 4}, "added_cations_1e14_per_cm2": {"Mo": 3.63}, "method": "Learned potentials made this structure. NEP89 quenched the two films, and PET-MAD relaxed them, and then, with every mass set to 25 u, melted the middle of the stack at 5000 K, held it at 3200 K for 4.5 ps, cooled it to 1400 K in 9 ps and then to 100 K, and relaxed it. r²SCAN at 500 eV (PAW, Γ point, dipole correction) then relaxed it for up to 12 steps, towards 0.12 eV/Å. Atoms tagged 0 stayed where the potentials put them, and those tagged 2 moved as one body. The undoped stacks' and crystalline oxides' values were calculated beforehand in the DFT code, with the same PAW files. A threshold shift is the vacuum step of a blank, which is the same stack with a layer of HfO₂, less this stack's. The blank's layer has as many cations as this one. What HSE06 adds to the blank is taken from a blank with eight. No cell was tested for whether bonds still join the silica to the hafnia.", "check_against_measurements": "At this dose the method failed its check. With La, Al and Y, mean shifts from the blank were 0.165 V off, where predicting no shift gives 0.166, though the three came out in the measured order. From the stack with no layer, which wasn't the check's zero, they were 0.05 V off. The measured values were interpolated or scaled from other doses, and the other elements and quantities are unchecked at this one. No measured shift was compared for Mo.", "limits": "There is no silicon channel, gate metal or fixed charge, and the layer was put at the interface by hand. The potentials have no explicit long-range electrostatics. PET-MAD's energies favour large dipoles more than r²SCAN's do, so it probably exaggerates differences between layers. The slab's free faces can set its gap. The melt's height is fixed by an assumed volume for each oxide, which the added thickness mostly repeats.", "note": "This is one small glass. Its step scatters from glass to glass by 0.6 to 1.2 V, depending on the layer, so only the mean of many is a prediction. A state's shares are as the DFT code divides it among the atoms, and another division would give other shares.", "zero_of_the_shifts": "The blank only adds HfO₂ to HfO₂, which should shift nothing, yet its vacuum step lies 0.21 ± 0.05 V from that of the stack with no layer, for an unknown cause. So the zero of these shifts is unsure by about that much, and those from the blank were mostly more negative than the measured ones. This layer's mean shift is negative from the blank and positive from the stack with no layer, so the calculation doesn't show which way it moves a threshold.", "r2SCAN": {"vacuum_step_hafnia_less_silica_eV": -2.422, "slab_gap_eV": 1.733, "highest_filled_state_shares": {"O": 0.95, "Si": 0.03, "Hf": 0.02, "Mo": 0.0}, "lowest_empty_state_shares": {"O": 0.37, "Si": 0.0, "Hf": 0.04, "Mo": 0.58}, "threshold_shift_V": 1.502, "largest_force_left_eV_per_angstrom": 0.191, "dopants": {"Mo": {"effective_coordination_number": 4.18, "oxygen_bond_angstrom": 1.803, "share_of_its_oxygens_on_Si": 0.0, "share_of_its_oxygens_on_Hf": 0.76}}, "Si_O_Si_bridges": 47, "oxygens_on_one_Si": 2, "O_O_bonds": 0}, "structure_from_the_learned_potentials": {"cell_angstrom": [10.5, 10.5, 29.0], "elements": "O Si O Si O O O O O O Si O Si O O O O Si O Si O O O Si O O Si O O O O Si Si Si O O Si O Si O O O O O O O Si Si Si O Si O Si Si O Si O O O O Si O Si Si O O O O O O Si O O Hf O O Hf Hf Hf Hf O Hf O O Hf O Hf Hf Hf Hf O Hf O O O Hf O O Hf Hf O O O O O O O O O O O Hf Hf O O O O O Hf O Hf Hf O Hf Hf O O O Hf O O O O O O O Hf O O O O O O O O O O O O O Mo Mo O O Mo O O O O Mo", "tags": "0111001110100100101001000110011000001110001100011101000001111011111110112112122221121222211112211221122221221212112122212112111222211211111212111111111111111111", "positions_angstrom": [[3.092, 1.121, 7.742], [0.327, 8.639, 11.524], [5.366, 5.941, 9.892], [5.821, 9.067, 10.971], [2.183, 6.984, 5.95], [3.866, 6.94, 7.991], [1.796, 2.188, 9.778], [10.22, 8.172, 10.085], [2.886, 0.748, 11.683], [9.058, 6.115, 8.66], [2.837, 9.835, 10.855], [5.565, 9.463, 7.583], [1.804, 0.98, 8.707], [0.13, 5.705, 10.703], [3.583, 2.873, 5.928], [0.832, 9.074, 6.589], [9.599, 1.488, 10.06], [8.568, 6.41, 7.149], [1.992, 10.09, 9.498], [7.041, 9.083, 8.145], [3.903, 4.361, 8.225], [10.4, 7.526, 12.613], [1.005, 6.893, 8.262], [4.42, 4.039, 6.71], [9.868, 6.897, 6.26], [5.909, 7.699, 11.815], [6.873, 1.237, 11.661], [9.535, 0.22, 5.581], [8.294, 2.97, 8.21], [0.567, 2.013, 12.144], [4.294, 9.272, 10.484], [8.001, 0.454, 6.114], [0.483, 0.132, 6.316], [3.167, 1.306, 6.136], [6.786, 10.088, 5.376], [8.024, 4.979, 6.527], [2.961, 5.048, 11.768], [6.925, 5.335, 12.027], [7.358, 3.792, 12.25], [7.524, 7.674, 7.391], [7.779, 2.079, 5.935], [0.487, 0.898, 7.762], [6.89, 8.956, 9.743], [9.985, 5.005, 13.267], [7.997, 10.326, 7.643], [5.934, 3.531, 6.917], [3.774, 6.914, 6.347], [8.305, 2.418, 9.721], [2.02, 2.116, 11.394], [1.961, 8.706, 11.61], [7.532, 3.424, 6.859], [4.404, 5.511, 12.293], [3.947, 5.738, 9.098], [5.308, 9.598, 5.986], [4.627, 8.132, 5.635], [0.841, 7.464, 6.738], [4.285, 0.281, 5.569], [7.024, 1.444, 10.037], [6.155, 10.328, 11.934], [10.24, 10.072, 11.858], [9.819, 1.098, 11.632], [4.343, 5.45, 5.882], [10.371, 6.683, 9.438], [5.657, 6.136, 11.491], [8.279, 3.562, 10.893], [1.864, 5.771, 12.667], [2.804, 3.437, 11.852], [2.817, 5.596, 10.229], [8.37, 1.219, 12.35], [1.712, 0.873, 5.504], [0.293, 5.959, 12.328], [6.19, 2.617, 12.179], [3.694, 3.03, 21.618], [6.769, 8.302, 18.079], [7.769, 2.812, 18.044], [8.894, 8.277, 23.572], [1.216, 8.29, 18.249], [10.191, 3.026, 23.2], [2.28, 8.278, 22.099], [4.943, 3.026, 23.202], [6.415, 10.026, 21.81], [6.417, 1.36, 18.439], [5.064, 8.323, 19.232], [8.943, 6.525, 21.614], [9.112, 9.971, 19.484], [8.894, 1.279, 23.572], [10.191, 6.525, 23.2], [10.192, 10.025, 23.201], [7.528, 1.276, 22.096], [9.142, 6.516, 19.513], [2.566, 8.214, 19.977], [3.864, 3.203, 19.49], [2.55, 4.887, 19.94], [8.943, 10.025, 21.615], [3.645, 8.279, 23.576], [6.611, 4.6, 18.115], [0.807, 8.155, 16.121], [3.645, 4.783, 23.576], [2.279, 4.779, 22.1], [3.879, 6.435, 19.481], [4.94, 0.07, 17.552], [0.835, 4.776, 23.622], [3.645, 1.279, 23.575], [8.895, 4.778, 23.573], [1.166, 6.528, 21.811], [0.027, 10.029, 17.915], [8.945, 3.026, 21.614], [6.088, 8.275, 23.62], [7.544, 10.181, 18.059], [6.416, 3.026, 21.811], [2.499, 1.439, 19.776], [4.942, 10.025, 23.201], [1.195, 1.103, 18.24], [7.804, 8.36, 19.985], [6.087, 1.276, 23.623], [8.847, 6.878, 14.883], [1.166, 3.026, 21.813], [1.166, 10.028, 21.812], [7.529, 4.776, 22.097], [7.749, 1.239, 20.026], [2.278, 1.277, 22.101], [8.888, 4.852, 14.954], [9.129, 9.733, 15.058], [7.528, 8.277, 22.097], [3.923, 9.997, 19.543], [10.25, 4.616, 19.455], [0.383, 6.367, 18.14], [3.694, 10.027, 21.617], [4.942, 6.525, 23.2], [6.415, 6.526, 21.81], [3.694, 6.529, 21.616], [2.448, 3.809, 17.742], [5.849, 8.002, 16.264], [0.837, 8.276, 23.624], [8.827, 8.089, 17.424], [5.014, 1.24, 19.86], [9.119, 2.882, 19.54], [7.839, 4.605, 19.951], [10.316, 8.249, 19.744], [0.837, 1.275, 23.624], [5.194, 2.984, 17.947], [6.087, 4.775, 23.622], [7.406, 6.458, 18.476], [2.532, 9.913, 18.109], [5.092, 4.802, 19.783], [7.508, 4.824, 16.378], [2.292, 1.213, 16.369], [3.963, 6.141, 15.005], [3.415, 8.86, 15.722], [0.173, 4.648, 16.161], [0.835, 4.542, 17.802], [9.559, 8.267, 15.77], [10.278, 1.172, 19.78], [4.969, 5.96, 17.602], [4.236, 7.13, 16.313], [2.852, 7.052, 17.682], [0.054, 2.794, 17.905], [4.576, 0.748, 14.866], [7.877, 3.685, 13.76], [3.701, 0.11, 16.141]]}, "structure_after_r2SCAN": {"cell_angstrom": [10.5, 10.5, 29.0], "elements": "O Si O Si O O O O O O Si O Si O O O O Si O Si O O O Si O O Si O O O O Si Si Si O O Si O Si O O O O O O O Si Si Si O Si O Si Si O Si O O O O Si O Si Si O O O O O O Si O O Hf O O Hf Hf Hf Hf O Hf O O Hf O Hf Hf Hf Hf O Hf O O O Hf O O Hf Hf O O O O O O O O O O O Hf Hf O O O O O Hf O Hf Hf O Hf Hf O O O Hf O O O O O O O Hf O O O O O O O O O O O O O Mo Mo O O Mo O O O O Mo", "tags": "0111001110100100101001000110011000001110001100011101000001111011111110112112122221121222211112211221122221221212112122212112111222211211111212111111111111111111", "positions_angstrom": [[3.092, 1.121, 7.742], [0.353, 8.663, 11.496], [5.343, 5.909, 9.938], [5.842, 9.032, 10.972], [2.183, 6.984, 5.95], [3.866, 6.94, 7.991], [1.794, 2.189, 9.775], [10.228, 8.182, 10.075], [2.905, 0.745, 11.646], [9.058, 6.115, 8.66], [2.86, 9.827, 10.83], [5.565, 9.463, 7.583], [1.804, 0.98, 8.707], [0.054, 5.724, 10.728], [3.583, 2.873, 5.928], [0.832, 9.074, 6.589], [9.628, 1.557, 10.056], [8.568, 6.41, 7.149], [2.005, 10.083, 9.484], [7.041, 9.083, 8.145], [3.903, 4.361, 8.225], [10.407, 7.588, 12.62], [1.005, 6.893, 8.262], [4.42, 4.039, 6.71], [9.868, 6.897, 6.26], [5.916, 7.676, 11.834], [6.891, 1.188, 11.636], [9.535, 0.22, 5.581], [8.294, 2.97, 8.21], [0.603, 2.032, 12.152], [4.321, 9.26, 10.482], [8.001, 0.454, 6.114], [0.483, 0.132, 6.316], [3.167, 1.306, 6.136], [6.786, 10.088, 5.376], [8.024, 4.979, 6.527], [2.904, 5.057, 11.758], [6.818, 5.269, 12.123], [7.292, 3.728, 12.24], [7.524, 7.674, 7.391], [7.779, 2.079, 5.935], [0.487, 0.898, 7.762], [6.9, 8.925, 9.742], [9.803, 5.179, 13.348], [7.997, 10.326, 7.643], [5.934, 3.531, 6.917], [3.774, 6.914, 6.347], [8.296, 2.421, 9.712], [2.048, 2.12, 11.382], [1.987, 8.695, 11.59], [7.532, 3.424, 6.859], [4.304, 5.593, 12.339], [3.947, 5.738, 9.098], [5.308, 9.598, 5.986], [4.627, 8.132, 5.635], [0.841, 7.464, 6.738], [4.285, 0.281, 5.569], [7.047, 1.402, 10.018], [6.2, 10.278, 11.944], [10.296, 10.112, 11.808], [9.853, 1.133, 11.612], [4.343, 5.45, 5.882], [10.365, 6.688, 9.433], [5.599, 6.122, 11.539], [8.198, 3.578, 10.871], [1.748, 5.673, 12.669], [2.846, 3.438, 11.823], [2.792, 5.616, 10.221], [8.392, 1.24, 12.306], [1.712, 0.873, 5.504], [0.199, 5.995, 12.348], [6.153, 2.537, 12.159], [2.86, 3.322, 21.42], [6.053, 8.385, 17.856], [7.032, 3.092, 17.808], [8.06, 8.569, 23.375], [0.434, 8.603, 18.018], [9.357, 3.318, 23.003], [1.446, 8.57, 21.902], [4.109, 3.318, 23.005], [5.58, 10.318, 21.613], [5.633, 1.681, 18.179], [4.294, 8.751, 19.062], [8.109, 6.817, 21.417], [8.255, 10.274, 19.274], [8.06, 1.571, 23.375], [9.357, 6.817, 23.003], [9.358, 10.317, 23.004], [6.694, 1.568, 21.899], [8.525, 6.743, 19.415], [1.766, 8.532, 19.775], [3.156, 3.52, 19.273], [1.704, 5.255, 19.601], [8.109, 10.317, 21.418], [2.811, 8.571, 23.378], [5.968, 4.953, 17.785], [-0.012, 8.358, 16.002], [2.81, 5.075, 23.379], [1.444, 5.071, 21.903], [3.182, 6.862, 19.273], [4.013, 0.622, 17.226], [0.001, 5.068, 23.425], [2.81, 1.571, 23.378], [8.06, 5.07, 23.376], [0.332, 6.82, 21.614], [-0.784, 10.351, 17.75], [8.11, 3.318, 21.417], [5.254, 8.567, 23.423], [6.588, 10.408, 17.99], [5.582, 3.318, 21.614], [1.689, 1.633, 19.665], [4.108, 10.317, 23.004], [0.394, 1.425, 18.095], [7.001, 8.54, 19.763], [5.253, 1.568, 23.426], [8.199, 7.025, 14.501], [0.331, 3.318, 21.616], [0.332, 10.32, 21.615], [6.695, 5.068, 21.9], [6.921, 1.574, 19.828], [1.444, 1.569, 21.904], [8.475, 5.046, 14.856], [8.641, 9.873, 14.307], [6.694, 8.569, 21.9], [3.107, 10.363, 19.346], [9.559, 4.839, 19.48], [-0.233, 6.638, 18.195], [2.86, 10.319, 21.42], [4.108, 6.817, 23.003], [5.58, 6.818, 21.613], [2.86, 6.821, 21.419], [1.71, 3.694, 17.729], [5.064, 8.566, 16.016], [0.002, 8.568, 23.427], [7.811, 8.702, 16.719], [4.223, 1.601, 19.616], [8.3, 3.167, 19.36], [7.034, 4.921, 19.729], [9.476, 8.581, 19.479], [0.002, 1.567, 23.427], [4.502, 3.402, 17.742], [5.253, 5.067, 23.425], [7.157, 6.696, 18.008], [1.743, 10.221, 17.873], [4.265, 5.171, 19.562], [6.838, 5.032, 16.054], [1.293, 1.48, 16.114], [3.435, 6.5, 14.906], [2.558, 9.201, 15.428], [-0.344, 5.042, 16.262], [0.235, 4.782, 17.924], [8.829, 8.515, 15.283], [9.447, 1.459, 19.614], [4.584, 6.688, 17.554], [3.502, 7.677, 16.072], [2.2, 7.325, 17.461], [-0.749, 3.133, 17.804], [3.52, 1.201, 14.546], [7.857, 3.58, 13.741], [2.768, 0.511, 15.867]]}, "run_times": ["melt and quench of 2 cells with the learned potential PET-MAD, 64 runs (160 atoms): 2,015 to 5,347 s each on 4 vCPUs (AMD EPYC, Intel Xeon).", "r²SCAN relaxation, 128 runs (160 atoms): 120 to 696 s each on 16 vCPUs (AMD EPYC, Intel Xeon).", "HSE06 single point, 4 runs (160 atoms): 704 to 788 s each on 16 vCPUs (AMD EPYC, Intel Xeon)."]}